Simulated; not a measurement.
{"formula": "Ti8Pt3Ag", "space_group": "P4/mmm", "property": "relaxed structure and formation energy", "method": {"name": "r²SCAN", "program": "dft", "known_error": "On alloys and other crystals with few anions or none in our tests, it missed measured formation enthalpies by 0.05 eV per atom and volumes by 1.5% on average. Its competing phases and elements may have used any of our builds. Put on one zero, their energies agreed within 0.13 meV per atom in nine of ten, but about one magnetic run in fifty ended in another state."}, "notes": ["The values with spin–orbit coupling rest on a further run, with no atom moved. All the others leave it out.", "The hull is built from a list of measured and predicted phases of these elements, in the same method. Most of those were relaxed by a learned potential and then loosely by DFT, which in a few left the potential's cell as it was.", "In our tests the cohesive energies of 22 transition metals missed by 0.4 eV per atom on average, and a compound carries its elements' errors in proportion.", "The states at the Fermi level are averaged over about 0.1 eV.", "A label such as Ti1 counts that element's sites, in the structure's order.", "The formation energy is relative to ω-Ti (lower in r²SCAN than its usual form), fcc Pt and fcc Ag.", "Our list of phases has no other structure of this formula, so none was compared."], "structure": {"cell": {"a": 3.121, "c": 19.984}, "sites": [["Ti", "2g", 0, 0, 0.1631], ["Ti", "2g", 0, 0, 0.3226], ["Ti", "2h", 0.5, 0.5, 0.0797], ["Ti", "2h", 0.5, 0.5, 0.4082], ["Pt", "1a", 0, 0, 0], ["Pt", "2h", 0.5, 0.5, 0.2429], ["Ag", "1b", 0, 0, 0.5]], "relaxed_in": "r²SCAN", "before_relaxation": {"source": "a guess, made by putting other elements into a structure that a learned potential had relaxed, and scaling its cell", "space_group": "P4/mmm", "cell": {"a": 3.029, "c": 21.137}, "sites": [["Ti", "2g", 0, 0, 0.168], ["Ti", "2g", 0, 0, 0.3151], ["Ti", "2h", 0.5, 0.5, 0.0735], ["Ti", "2h", 0.5, 0.5, 0.4089], ["Pt", "1a", 0, 0, 0], ["Pt", "2h", 0.5, 0.5, 0.2424], ["Ag", "1b", 0, 0, 0.5]]}}, "values": {"formation_energy_eV_per_atom": -0.564, "energy_above_hull_meV_per_atom": 101, "cohesive_energy_eV_per_atom": 5.35, "band_gap_eV": 0.0, "states_at_fermi_level_per_eV_per_atom": 0.53, "unenhanced_sommerfeld_coefficient_mJ_per_K2_per_mol_of_atoms": 1.24, "density_g_per_cm3": 9.18, "volume_Å3_per_atom": 16.23, "magnetic_order": "none", "formation_energy_with_spin_orbit_eV_per_atom": -0.561, "band_gap_with_spin_orbit_eV": 0.0, "states_at_fermi_level_with_spin_orbit_per_eV_per_atom": 0.53, "dimensions_of_bonding": 3, "is_polar": false, "nearest_neighbours_Å": {"Ti–Pt": 2.72, "Ti–Ti": 2.77, "Ti–Ag": 2.87}, "neighbours": {"Ti1 and Ti3": "4 Pt at 2.72 Å and 9 Ti (4 at 2.77 and 5 at 3.12 to 3.19 Å)", "Ti2": "4 Pt at 2.72 Å and 9 Ti (4 at 2.79, 4 at 3.12 and 1 at 3.19 Å)", "Ti4": "8 Ti (4 at 2.79 and 4 at 3.12 Å) and 4 Ag at 2.87 Å", "Pt1 and Pt2": "8 Ti at 2.72 Å and 4 Pt at 3.12 Å", "Ag": "8 Ti at 2.87 Å and 4 Ag at 3.12 Å"}, "lowest_mixture_of_other_formulas": [{"formula": "Ti3Pt", "space_group": "Pm-3n", "share_of_atoms": 0.75, "formation_energy_eV_per_atom": -0.694, "structure_is_from": "the Materials Project"}, {"formula": "Ti5Pt3", "space_group": "P-4m2", "share_of_atoms": 0.167, "formation_energy_eV_per_atom": -0.866, "structure_is_by_analogy": true}, {"formula": "Ag", "share_of_atoms": 0.083}], "energy_above_that_mixture_meV_per_atom": 101}, "notes_on_the_results": {"notes": ["DFT reaches this structure both by itself and after a learned potential has taken the relaxation's first steps. No distortion of lower symmetry was looked for, except any that an order of spins or orbitals brings, so the crystal may be unstable against one.", "No lower state came from starting with parallel spins."]}, "run_times": {"relaxation_and_ground_state": ["The learned potential PET-MAD, first guess at the structure, which DFT may not use (12 atoms): 10 s on 4 vCPUs (Intel Xeon).", "r²SCAN single point, 6 runs (12 atoms): from 14 s (162 k-points, light settings) to 32 s (484 k-points) on 4 vCPUs (Intel Xeon), summing to 2.4 min.", "r²SCAN relaxation (12 atoms, 196 k-points, 5 steps): 14 s on 16 vCPUs (Intel Xeon).", "r²SCAN relaxation (12 atoms, 98 k-points, 6 steps): 31 s on 4 vCPUs (Intel Xeon).", "r²SCAN single point with band energies (12 atoms, 242 k-points, bands at 147 k-points): 19 s on 16 vCPUs (Intel Xeon).", "r²SCAN single point with density of states (12 atoms, 98 k-points, 784-point k-mesh for the density of states): 25 s on 4 vCPUs (Intel Xeon).", "r²SCAN+SOC single point with density of states (12 atoms, 98 k-points, 784-point k-mesh for the density of states): 37 s on 16 vCPUs (Intel Xeon).", "Together these used 33 vCPU-minutes."]}}